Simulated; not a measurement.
{"formula": "Rb2ZrMo3O12", "space_group": "C2/c", "property": "electric field gradients and quadrupole couplings", "method": {"name": "r²SCAN", "program": "dft", "known_error": "In our tests on 74 crystals, 83 quadrupole couplings of various elements lay typically 10% from the measured ones, and within 25% four times in five, though small ones can be far off."}, "notes": ["The gradients are for atoms at rest. Vzz is the tensor's principal value of largest size. A coupling is the size of eQVzz/h, for the isotope's tabulated quadrupole moment Q (Stone, IAEA, INDC(NDS)-0833, 2021). A site's number counts its element's sites in the structure's order.", "The remaining notes are on the crystal's structure and ground state.", "In a wide-gap oxide of Ti, V, Nb, Ta, Mo or W, the gap in r²SCAN is typically 0 to 15% below the measured edge of absorption, by our tests."], "caution": "Some of these results are doubtful; see the notes after them.", "structure": {"cell": {"a": 18.729, "b": 6.856, "c": 10.695, "beta": 105.46}, "sites": [["Rb", "8f", 0.166, 0.4519, 0.0571], ["Zr", "4a", 0, 0, 0], ["Mo", "4e", 0, 0.6083, 0.25], ["Mo", "8f", 0.1368, 0.1038, 0.3271], ["O", "8f", 0.0202, 0.2435, 0.8955], ["O", "8f", 0.0759, 0.4639, 0.2538], ["O", "8f", 0.078, 0.1592, 0.4342], ["O", "8f", 0.0858, 0.0824, 0.1568], ["O", "8f", 0.1754, 0.1215, 0.8746], ["O", "8f", 0.211, 0.2607, 0.3475]], "relaxed_in": "r²SCAN", "starting_structure": "a calculated one from the Materials Cloud three-dimensional crystals database, as copied in the data set Massive Atomic Diversity"}, "values": {"sites": {"Rb": {"Vzz_1e21_V_per_m2": 1.31, "asymmetry": 0.78, "Vzz_axis": "at 61° to its shortest bond (to O)", "isotope": "87Rb", "quadrupole_coupling_size_MHz": 4.23, "highest_NQR_line_MHz": 2.32}, "Zr": {"Vzz_1e21_V_per_m2": -4.23, "asymmetry": 0.67, "isotope": "91Zr", "quadrupole_coupling_size_MHz": 18.0, "highest_NQR_line_MHz": 5.02}, "Mo1": {"Vzz_1e21_V_per_m2": 2.22, "asymmetry": 0.27, "isotope": "95Mo", "quadrupole_coupling_size_MHz": 1.18, "highest_NQR_line_MHz": 0.349}, "Mo2": {"Vzz_1e21_V_per_m2": 5.35, "asymmetry": 0.48, "isotope": "95Mo", "quadrupole_coupling_size_MHz": 2.84, "highest_NQR_line_MHz": 0.819}, "O1": {"Vzz_1e21_V_per_m2": 3.25, "asymmetry": 0.85, "isotope": "17O", "quadrupole_coupling_size_MHz": 2.01, "highest_NQR_line_MHz": 0.545}, "O2": {"Vzz_1e21_V_per_m2": -2.03, "asymmetry": 0.26, "isotope": "17O", "quadrupole_coupling_size_MHz": 1.26, "highest_NQR_line_MHz": 0.373}, "O3": {"Vzz_1e21_V_per_m2": 3.26, "asymmetry": 0.6, "isotope": "17O", "quadrupole_coupling_size_MHz": 2.02, "highest_NQR_line_MHz": 0.57}, "O4": {"Vzz_1e21_V_per_m2": 3.42, "asymmetry": 0.57, "isotope": "17O", "quadrupole_coupling_size_MHz": 2.12, "highest_NQR_line_MHz": 0.601}, "O5": {"Vzz_1e21_V_per_m2": -2.26, "asymmetry": 0.46, "isotope": "17O", "quadrupole_coupling_size_MHz": 1.4, "highest_NQR_line_MHz": 0.403}, "O6": {"Vzz_1e21_V_per_m2": -2.35, "asymmetry": 0.12, "isotope": "17O", "quadrupole_coupling_size_MHz": 1.45, "highest_NQR_line_MHz": 0.435}}}, "ground_state": {"method": "r²SCAN", "program": "dft", "energy_above_hull_meV_per_atom": 4, "magnetic_order": "none"}, "notes_on_the_results": {"notes": ["Where the asymmetry is near 1, Vzz's sign and axis say little."]}, "run_times": {"this_property": ["r²SCAN single point with electric field gradients (36 atoms, 72 k-points): 24 s on 16 vCPUs (AMD EPYC)."]}}